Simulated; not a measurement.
{"material": "amorphous Hf₆₁Ta₃₁Ba₈ oxide", "nominal_atomic_percent": {"Ba": 2.6, "Hf": 19.84, "O": 67.48, "Ta": 10.08}, "how_its_cells_were_made": "The learned potential PET-MAD-S 1.6 cooled 6 melts of about 100 atoms (starting temperature 4400 to 4500 K) at 97 to 99 K/ps, with its pressure corrected to DFT's, to 45% of their starting temperature, and then to 300 K in a few ps. VASP, in r²SCAN+rVV10 without spin, then relaxed each glass's atoms and volume at 0 K. Springs kept the hot anions from pairing. So fast a quench leaves more disorder than a real glass has, and the composition may really crystallise or unmix.", "cell": "Number 1 of 6. One cell's values scatter about the glass's.", "atoms_in_the_cell": {"Ba": 3, "Hf": 20, "O": 68, "Ta": 10}, "structure": {"method": "A learned potential's quench, last relaxed in r²SCAN+rVV10 by our DFT code.", "cubic_cell_side_angstrom": 10.997, "positions_angstrom": {"Ba": [[0.1, 5.81, 9.32], [3.79, 3.45, 3.08], [2.24, 7.47, 2.12]], "Hf": [[4.61, 4.02, 6.74], [7.63, 6.53, 6.79], [1.32, 0.05, 4.57], [4.03, 1.26, 9.45], [3.95, 9.01, 10.01], [1.68, 2.31, 7.38], [4.84, 7.29, 5.36], [3.15, 0.06, 1.66], [9.12, 2.49, 0.29], [0.12, 4.72, 3.04], [2.23, 8.62, 6.73], [5.8, 9.16, 2.48], [6.9, 1.78, 6.13], [9.46, 0.87, 7.65], [7.33, 7.77, 9.86], [6.66, 4.13, 9.29], [4.48, 0.15, 4.7], [9.39, 6.98, 1.52], [10.91, 10.56, 1.58], [10.11, 8.45, 4.41]], "O": [[7.6, 9.74, 10.3], [8.57, 0.49, 5.6], [4.12, 5.8, 1.32], [4.29, 9.17, 1.13], [6.68, 8.04, 5.61], [8.76, 2.59, 6.73], [0.37, 4.87, 5.27], [10.06, 8.75, 2.12], [8.33, 9.48, 4.35], [9.1, 7.84, 5.98], [9.5, 0.99, 1.9], [2.5, 4.14, 6.74], [9.1, 7.13, 10.57], [0.71, 9.19, 5.37], [2.89, 10.47, 5.76], [0.04, 3.45, 7.62], [10.42, 10.76, 3.76], [7.29, 5.98, 8.72], [1.34, 3.46, 2.0], [3.57, 1.76, 0.5], [2.84, 1.01, 3.57], [1.94, 1.62, 9.5], [4.09, 8.1, 7.07], [10.33, 6.64, 3.59], [10.99, 5.86, 1.27], [5.8, 5.78, 6.46], [3.13, 10.4, 8.62], [9.19, 3.74, 1.94], [8.36, 3.86, 10.15], [9.41, 5.53, 7.26], [1.95, 5.39, 3.53], [5.23, 10.67, 9.99], [6.19, 10.83, 5.73], [4.6, 4.8, 8.75], [7.38, 8.39, 7.91], [2.74, 7.47, 4.93], [5.04, 2.29, 5.32], [9.03, 1.18, 9.59], [1.05, 1.71, 5.61], [7.36, 10.46, 2.42], [10.78, 10.26, 10.59], [7.37, 1.47, 0.49], [1.48, 6.7, 6.99], [10.98, 3.07, 10.6], [3.98, 5.21, 5.11], [3.74, 2.19, 7.69], [9.83, 3.45, 4.23], [5.98, 5.14, 10.98], [5.27, 7.47, 9.98], [5.38, 7.07, 3.19], [2.8, 7.17, 10.21], [7.28, 0.55, 7.86], [1.08, 8.87, 8.47], [6.19, 4.25, 2.76], [9.35, 9.95, 7.36], [2.37, 10.03, 10.94], [6.44, 3.35, 7.36], [1.25, 1.04, 1.18], [7.99, 5.85, 2.55], [4.76, 9.19, 4.21], [6.91, 7.67, 1.16], [5.82, 2.17, 9.59], [4.94, 0.12, 2.68], [0.45, 0.57, 7.89], [7.52, 2.09, 3.93], [1.63, 9.97, 2.64], [8.05, 4.85, 5.18], [2.64, 4.33, 10.56]], "Ta": [[7.8, 9.57, 6.32], [8.52, 0.36, 3.53], [7.12, 0.5, 9.92], [4.03, 5.73, 10.36], [6.1, 5.97, 1.82], [9.86, 4.08, 6.21], [2.09, 5.67, 5.51], [8.03, 3.99, 3.47], [1.17, 10.48, 9.35], [1.67, 2.76, 0.28]]}}, "density": {"method": "The volume that VASP's r²SCAN+rVV10 gave after the learned potential's quench.", "known_error": "It was 4% from the measured density (root mean square) in 45 oxide glasses and dense films.", "g_per_cm3": 8.59}, "thermal_conductivity": {"method": "Calculated by the harmonic theory of Allen and Feldman, in r²SCAN+rVV10 without spin, by our plane-wave PAW DFT code. That relaxed the cell's atoms again at its volume, to 0.003 eV/Å, and found its force constants by perturbation theory, at 500 eV and Γ. They were interpolated to 4×4×4 wavevectors, with the long-ranged forces of the Born charges. A mode's diffusivity sums its couplings to the others by the heat flux, and we gave that sum's delta function a Gaussian's standard deviation of 1.1 meV, which is four spacings of the lower half of the modes. The modes have Bose–Einstein statistics, and the structure is frozen at every temperature. Anharmonicity, the long free paths of sound waves, any electrons' heat and a film's interfaces are left out.", "known_error": "It usually reads low, and it failed its check on films. For about 55 bulk oxide glasses at room temperature, it gave a median 0.8 of the measured value, and 0.65 to 1.1 for eight in ten. About a quarter of those were measured as diffusivities, which we multiplied by our own heat capacities. For 19 oxide and nitride films the median was 0.8 too, but that range was 0.5 to 1.6, and it predicted the changes between one laboratory's films no better than assuming none. In–Zn and In–Ga–Zn oxides read 0.45 to 0.75, and no oxide of Hf or Zr could be checked. Other temperatures are nearly unchecked, and the cold values can be much lower still, as Si₃N₄'s was at 100 K.", "at_300_k_w_per_m_k": 0.716, "along_x_y_and_z_at_300_k_w_per_m_k": [0.715, 0.741, 0.692], "by_temperature_w_per_m_k": {"100 K": 0.361, "150 K": 0.489, "200 K": 0.588, "250 K": 0.662, "300 K": 0.716, "400 K": 0.785, "500 K": 0.824, "600 K": 0.847}}, "dielectric_response": {"method": "Perturbation theory in r²SCAN+rVV10 by our DFT code, on a shifted 2×2×2 mesh, with the ions' part from the harmonic modes at Γ. One soft mode can dominate that part in a cell.", "known_error": "These weren't themselves checked against measurements. In 356 oxide cells both constants were a median 2% above those of a method in VASP, whose static constant erred by about 25% against measured oxides. That one was 1.6 to 1.8 times too high for five of nine films with much La or Zr, and only 0.4 to 0.6 of the four highest measured constants, those of Nb₂O₅, SrTa₂O₆, LaLuO₃ and a bismuth borate.", "electronic_dielectric_constant": 4.27, "static_dielectric_constant": 17.7, "mean_born_charges_e": {"Ba": 2.88, "Hf": 4.97, "O": -2.44, "Ta": 5.83}}, "run_times": ["r²SCAN+rVV10 relaxation, perturbation theory with a field and Allen–Feldman sums in our DFT code (101 atoms): 884 s on 16 vCPUs (AMD EPYC)."]}